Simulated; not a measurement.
{"formula": "Pr2Co2SiC", "space_group": "Immm", "property": "magnetic ground state among collinear orders", "method": {"name": "r²SCAN", "program": "our DFT code", "known_error": "On metals of V to Ni other than oxides and halides in our tests, it told rightly whether a magnet has a net moment or is an antiferromagnet in 82 of 96, made strong magnets' net moments 14% too large on average, and gave moments to 13 of 22 that have no magnetic order. Its competing phases and elements may have used one too. Put on one zero, their energies agreed within 0.13 meV per atom in nine of ten, but about one magnetic run in fifty ended in another state."}, "notes": ["The moments are spins alone, and a site's is that within a sphere whose radius is about 0.4 of its atom's shortest bond.", "Pr is calculated as trivalent, with its 4f electrons held in the core, so their moment and levels are left out. Its PAW file is pslibrary's, regenerated with an added f projector that was set by agreement with VASP.", "r²SCAN can give a metal moments that are too large, or that the real one lacks, and can choose the wrong order."], "caution": "Some of these results are doubtful; see the notes after them.", "values": {"magnetic_order_without_4f_moments": "antiferromagnetic", "kind_of_order_is_decided_in_this_method": true, "net_moment_without_4f_moments_μB_per_formula_unit": 0.0, "site_moments_without_4f_moments_μB": {"Co": [0.77, -0.77], "C": [0.04, -0.04]}, "list_of_orders": [{"order": "spins opposed in none of the Co–Co pairs at 2.45 Å, all at 3.53 Å, all at 3.96 Å and half at 4.99 Å", "energy_meV_per_magnetic_atom": -15.3}, {"order": "the ground state's order (spins opposed in all of the Co–Co pairs at 2.45 Å, none at 3.53 Å, all at 3.96 Å and half at 4.99 Å)", "energy_meV_per_magnetic_atom": -12.2}, {"order": "spins opposed in none of the Co–Co pairs at 2.45 Å, none at 3.53 Å, none at 3.96 Å and all at 4.99 Å (0.5 μB on Co)", "energy_meV_per_magnetic_atom": -4.8}, {"order": "spins opposed in none of the Co–Co pairs at 2.45 Å, none at 3.53 Å, all at 3.96 Å and half at 4.99 Å (0.4 μB on Co)", "energy_meV_per_magnetic_atom": -2.6}, {"order": "parallel spins (0.4 μB on Co)", "energy_meV_per_magnetic_atom": 0}]}, "structure": {"cell": {"a": 3.918, "b": 6.055, "c": 9.14}, "sites": [["Pr", "4i", 0, 0, 0.3095], ["Co", "4g", 0, 0.2066, 0], ["Si", "2b", 0, 0.5, 0.5], ["C", "2d", 0.5, 0, 0.5]], "relaxed_in": "r²SCAN", "starting_structure": "a measured one from the Crystallography Open Database"}, "ground_state": {"method": "r²SCAN", "program": "our DFT code", "energy_above_hull_meV_per_atom": 0}, "notes_on_the_results": {"notes": ["By their coarse meshes of k-points, the list's energies can be several meV off.", "Spins are opposed in all of the Co–Co pairs at 2.50 Å and in none at 3.55 Å. The spins form (110) layers 1.4 to 1.9 Å apart, two up and two down.", "This is the lowest state found from 11 collinear starts. The list's distances and energies, per Co, are from rougher runs with fewer k-points, on the structure relaxed from parallel spins. With the two compared states relaxed and with the full k-points, this state lies 18.0 meV per Co below parallel spins. The order that is lowest in the list ends 2.1 meV per Co above this one. The list leaves out further states, from −0.8 up."]}}